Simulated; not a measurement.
{"formula": "Ba2Ti3O8", "space_group": "C2/m", "property": "infrared spectrum", "method": {"name": "r²SCAN, from the harmonic vibrations at Γ and the Born charges", "program": "dft", "known_error": "In our tests of r²SCAN on 200 measured infrared and Raman lines of 41 crystals, half of the frequencies were within 1.6% and nine in ten within 7%, soft ones worst, but no intensity was compared with a measurement."}, "notes": ["By symmetry, the optical modes are 10Ag + 8Bg, seen in Raman spectra alone; and 7Au + 11Bu, seen in infrared spectra alone.", "Only a few kinds of bond are examined in naming a mode's motion, so it may also stretch others.", "The lines are at their harmonic, transverse frequencies, and a negative one is imaginary. Stability away from Γ wasn't calculated. Intensities are areas, averaged over directions and for a mole of the formula as it's written. A relative one has the largest as 100, and is null where symmetry forbids the line. Brackets give the direction of the field that is absorbed. Only the main shares of the kinetic energy are given.", "The remaining notes are on the crystal's structure and ground state.", "In a wide-gap oxide of Ti, V, Nb, Ta, Mo or W, the gap in r²SCAN is typically 0 to 15% below the measured edge of absorption, by our tests."], "caution": "Some of these results are doubtful; see the notes after them.", "values": {"infrared_active_lines": 18, "strongest_line_cm-1": null, "as_calculated_for_the_unstable_structure": {"strongest_line_cm-1": 188, "its_intensity_km_per_mol": 4752, "total_intensity_km_per_mol": 17318, "highest_polar_longitudinal_frequency_cm-1": 730, "lines": [{"frequency_cm-1": -75, "symmetry": "Au (∥ b)", "relative_intensity": 60, "raman_active": false, "kinetic_energy": "Ti 58%, O 41%", "motion": "stretches Ti–O"}, {"frequency_cm-1": -61, "symmetry": "Bg", "relative_intensity": null, "raman_active": true, "kinetic_energy": "Ti 73%, O 27%", "motion": "stretches Ti–O"}, {"frequency_cm-1": 86, "symmetry": "Bu (⊥ b)", "relative_intensity": 4, "raman_active": false, "kinetic_energy": "Ti 73%, Ba 16%"}, {"frequency_cm-1": 104, "symmetry": "Bg", "relative_intensity": null, "raman_active": true, "kinetic_energy": "Ba 85%"}, {"frequency_cm-1": 108, "symmetry": "Ag", "relative_intensity": null, "raman_active": true, "kinetic_energy": "Ba 99%"}, {"frequency_cm-1": 114, "symmetry": "Ag", "relative_intensity": null, "raman_active": true, "kinetic_energy": "Ba 99%"}, {"frequency_cm-1": 117, "symmetry": "Au (∥ b)", "relative_intensity": 11, "raman_active": false, "kinetic_energy": "Ba 46%, O 35%, Ti 19%"}, {"frequency_cm-1": 139, "symmetry": "Bu (⊥ b)", "relative_intensity": 12, "raman_active": false, "kinetic_energy": "Ti 45%, Ba 33%, O 22%"}, {"frequency_cm-1": 153, "symmetry": "Bu (⊥ b)", "relative_intensity": 19, "raman_active": false, "kinetic_energy": "O 41%, Ba 40%, Ti 19%"}, {"frequency_cm-1": 184, "symmetry": "Bg", "relative_intensity": null, "raman_active": true, "kinetic_energy": "O 80%"}, {"frequency_cm-1": 188, "symmetry": "Bu (⊥ b)", "relative_intensity": 100, "raman_active": false, "kinetic_energy": "O 54%, Ti 42%", "motion": "stretches Ti–O"}, {"frequency_cm-1": 250, "symmetry": "Ag", "relative_intensity": null, "raman_active": true, "kinetic_energy": "O 99%"}, {"frequency_cm-1": 273, "symmetry": "Au (∥ b)", "relative_intensity": 5, "raman_active": false, "kinetic_energy": "O 65%, Ti 33%"}, {"frequency_cm-1": 287, "symmetry": "Au (∥ b)", "relative_intensity": 53, "raman_active": false, "kinetic_energy": "O 60%, Ti 40%"}, {"frequency_cm-1": 290, "symmetry": "Bu (⊥ b)", "relative_intensity": 0, "raman_active": false, "kinetic_energy": "O 98%"}, {"frequency_cm-1": 293, "symmetry": "Bg", "relative_intensity": null, "raman_active": true, "kinetic_energy": "Ti 57%, O 39%"}, {"frequency_cm-1": 321, "symmetry": "Bu (⊥ b)", "relative_intensity": 4, "raman_active": false, "kinetic_energy": "O 83%"}, {"frequency_cm-1": 342, "symmetry": "Ag", "relative_intensity": null, "raman_active": true, "kinetic_energy": "O 90%", "motion": "stretches Ti–O"}, {"frequency_cm-1": 349, "symmetry": "Bg", "relative_intensity": null, "raman_active": true, "kinetic_energy": "O 63%, Ti 37%"}, {"frequency_cm-1": 364, "symmetry": "Bg", "relative_intensity": null, "raman_active": true, "kinetic_energy": "O 98%", "motion": "stretches Ti–O"}, {"frequency_cm-1": 367, "symmetry": "Ag", "relative_intensity": null, "raman_active": true, "kinetic_energy": "O 78%, Ti 21%"}, {"frequency_cm-1": 400, "symmetry": "Bu (⊥ b)", "relative_intensity": 8, "raman_active": false, "kinetic_energy": "Ti 54%, O 45%"}, {"frequency_cm-1": 418, "symmetry": "Bg", "relative_intensity": null, "raman_active": true, "kinetic_energy": "O 92%", "motion": "stretches Ti–O"}, {"frequency_cm-1": 419, "symmetry": "Au (∥ b)", "relative_intensity": 10, "raman_active": false, "kinetic_energy": "O 91%", "motion": "stretches Ti–O"}, {"frequency_cm-1": 423, "symmetry": "Ag", "relative_intensity": null, "raman_active": true, "kinetic_energy": "O 57%, Ti 42%"}, {"frequency_cm-1": 461, "symmetry": "Bu (⊥ b)", "relative_intensity": 8, "raman_active": false, "kinetic_energy": "O 96%"}, {"frequency_cm-1": 499, "symmetry": "Au (∥ b)", "relative_intensity": 5, "raman_active": false, "kinetic_energy": "O 90%", "motion": "stretches Ti–O"}, {"frequency_cm-1": 514, "symmetry": "Bu (⊥ b)", "relative_intensity": 18, "raman_active": false, "kinetic_energy": "O 53%, Ti 47%", "motion": "stretches Ti–O"}, {"frequency_cm-1": 516, "symmetry": "Ag", "relative_intensity": null, "raman_active": true, "kinetic_energy": "O 89%"}, {"frequency_cm-1": 532, "symmetry": "Bg", "relative_intensity": null, "raman_active": true, "kinetic_energy": "O 93%", "motion": "stretches Ti–O"}, {"frequency_cm-1": 565, "symmetry": "Bu (⊥ b)", "relative_intensity": 30, "raman_active": false, "kinetic_energy": "O 64%, Ti 35%", "motion": "stretches Ti–O"}, {"frequency_cm-1": 573, "symmetry": "Ag", "relative_intensity": null, "raman_active": true, "kinetic_energy": "O 89%", "motion": "stretches Ti–O"}, {"frequency_cm-1": 601, "symmetry": "Bu (⊥ b)", "relative_intensity": 15, "raman_active": false, "kinetic_energy": "O 86%", "motion": "stretches Ti–O"}, {"frequency_cm-1": 628, "symmetry": "Au (∥ b)", "relative_intensity": 1, "raman_active": false, "kinetic_energy": "O 96%", "motion": "stretches Ti–O"}, {"frequency_cm-1": 666, "symmetry": "Ag", "relative_intensity": null, "raman_active": true, "kinetic_energy": "O 100%", "motion": "stretches Ti–O"}, {"frequency_cm-1": 692, "symmetry": "Ag", "relative_intensity": null, "raman_active": true, "kinetic_energy": "O 97%", "motion": "stretches Ti–O"}]}}, "structure": {"cell": {"a": 12.451, "b": 6.184, "c": 5.179, "beta": 109.71}, "sites": [["Ba", "4i", 0.2776, 0, 0.8266], ["Ti", "2a", 0, 0, 0], ["Ti", "4h", 0, 0.264, 0.5], ["O", "4i", 0.09, 0, 0.3957], ["O", "4i", 0.4026, 0, 0.5192], ["O", "8j", 0.0881, 0.2157, 0.8802]], "relaxed_in": "r²SCAN", "starting_structure": "a calculated one from the Alexandria database"}, "ground_state": {"method": "r²SCAN", "program": "dft", "energy_above_hull_meV_per_atom": 77, "magnetic_order": "none"}, "notes_on_the_results": {"notes": ["No line or strength counts as a value, since the structure is unstable.", "The Born charges, as means over directions and each element's atoms, are 2.94 for Ba, 5.07 for Ti and −2.64 for O. A line's dipole needn't follow from the mean Born charges, since their principal values run from 2.37 to 4.05 for Ba, from 2.60 to 8.39 for Ti and from −3.96 to −1.12 for O.", "An imaginary frequency means that in r²SCAN the crystal would distort along that vibration. Moving the atoms along the vibration at 75i cm⁻¹ would lower the space group to C2."]}, "run_times": {"this_property": ["r²SCAN DFPT Γ-point phonons, permittivity and Born charges with their ground state (13 atoms, 48 k-points, further k-points of its own for the field's response): 25 s on 16 vCPUs (AMD EPYC)."]}}